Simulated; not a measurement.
{"formula": "C19H16FeOS", "space_group": "P1", "property": "Bader charges", "method": {"name": "r²SCAN+rVV10, with Bader's analysis of the density", "program": "our DFT code", "known_error": "In our tests on over 100 crystals, our DFT code's and VASP's mean charges of an element differed by 0.01 e in the median, and by about 0.3 e at most, in perchlorates, where our DFT code's match a calculation with all the electrons."}, "notes": ["Sites are numbered by element in the order of the structure's list, and are given only where an element's atoms differ by 0.05 e or more.", "A Bader charge is not an oxidation state: in a salt it's usually smaller, and in an alloy it also counts how the atoms share the space.", "Our own script averages the atoms' charges, and gives any maximum of the density on a bond between two like atoms of a non-metal or metalloid to those atoms.", "The remaining notes are on the crystal's structure and ground state.", "In a crystal of molecules, the gap in r²SCAN+rVV10 was typically 35 to 45% narrower than by G₀W₀ in our tests."], "values": {"mean_charges_e": {"Fe": 0.83, "H": 0.07, "C": -0.05, "O": -1.16, "S": 0.24}, "charges_of_unlike_sites_e": {"H1": 0.06, "H2": 0.08, "H3": 0.07, "H4": 0.07, "H5": 0.07, "H6": 0.06, "H7": 0.07, "H8": 0.03, "H9": 0.08, "H10": 0.06, "H11": 0.04, "H12": 0.07, "H13": 0.08, "H14": 0.1, "H15": 0.09, "H16": 0.07, "H17": 0.05, "H18": 0.11, "H19": 0.08, "H20": 0.06, "H21": 0.08, "H22": 0.05, "H23": 0.06, "H24": 0.05, "H25": 0.07, "H26": 0.05, "H27": 0.03, "H28": 0.03, "H29": 0.07, "H30": 0.08, "H31": 0.07, "H32": 0.09, "C1": -0.15, "C2": -0.16, "C3": -0.16, "C4": -0.08, "C5": -0.14, "C6": -0.16, "C7": -0.16, "C8": -0.16, "C9": 0.55, "C10": -0.16, "C11": -0.16, "C12": 0.45, "C13": -0.03, "C14": 0.05, "C15": -0.12, "C16": 0.01, "C17": -0.08, "C18": -0.16, "C19": -0.16, "C20": -0.25, "C21": 0.54, "C22": -0.03, "C23": 0.05, "C24": -0.17, "C25": -0.24, "C26": -0.03, "C27": 0.01, "C28": -0.02, "C29": -0.26, "C30": -0.03, "C31": -0.23, "C32": -0.15, "C33": -0.02, "C34": -0.16, "C35": 0.47, "C36": -0.17, "C37": -0.12, "C38": -0.16}, "mean_basin_volumes_Å3": {"Fe": 10.2, "H": 6.5, "C": 10.5, "O": 14.0, "S": 26.0}}, "structure": {"cell": {"a": 7.379, "b": 9.562, "c": 11.251, "alpha": 96.63, "beta": 103.26, "gamma": 109.25}, "sites": [["Fe", "1a", -0.0061, -0.0018, -0.0028], ["Fe", "1a", 0.287, 0.5421, 0.5981], ["H", "1a", 0.0506, 0.6987, 0.6554], ["H", "1a", 0.0943, 0.3533, 0.3637], ["H", "1a", 0.1308, 0.2775, 0.1582], ["H", "1a", 0.1517, 0.2773, 0.6859], ["H", "1a", 0.1372, 0.6497, 0.3925], ["H", "1a", 0.1661, 0.7332, 0.075], ["H", "1a", 0.1821, 0.9724, 0.6544], ["H", "1a", 0.2068, 0.6147, 0.181], ["H", "1a", 0.3113, 0.2043, 0.9357], ["H", "1a", 0.3328, 0.936, 0.9781], ["H", "1a", 0.4014, 0.7903, 0.1912], ["H", "1a", 0.4133, 0.7672, 0.8154], ["H", "1a", 0.4366, 0.3378, 0.4945], ["H", "1a", 0.4777, 0.1524, 0.1467], ["H", "1a", 0.5043, 0.8143, 0.5451], ["H", "1a", 0.4919, 0.603, 0.2744], ["H", "1a", 0.5446, 0.0653, 0.7514], ["H", "1a", 0.6268, 0.4131, 0.7109], ["H", "1a", 0.6144, 0.8509, 0.0247], ["H", "1a", 0.6913, 0.6228, 0.61], ["H", "1a", 0.7197, 0.8506, 0.7644], ["H", "1a", 0.7608, 0.5098, 0.3441], ["H", "1a", 0.7231, 0.8498, 0.4057], ["H", "1a", 0.7825, 0.1486, 0.6262], ["H", "1a", 0.7386, 0.15, 0.0233], ["H", "1a", 0.9218, 0.4234, 0.1946], ["H", "1a", 0.8941, 0.7776, 0.4918], ["H", "1a", 0.8789, 0.9509, 0.558], ["H", "1a", 0.8836, 0.3958, 0.5742], ["H", "1a", 0.9233, 0.7952, 0.1604], ["H", "1a", 0.933, 0.1524, 0.8086], ["H", "1a", 0.9677, 0.7188, 0.8716], ["C", "1a", 0.0089, 0.8376, 0.8693], ["C", "1a", 0.0272, 0.4574, 0.6423], ["C", "1a", 0.033, 0.1603, 0.1427], ["C", "1a", 0.0948, 0.0438, 0.1875], ["C", "1a", 0.1154, 0.6179, 0.6846], ["C", "1a", 0.1675, 0.395, 0.7001], ["C", "1a", 0.1913, 0.0945, 0.9033], ["C", "1a", 0.2025, 0.9529, 0.9251], ["C", "1a", 0.2056, 0.0048, 0.4714], ["C", "1a", 0.2273, 0.4494, 0.4153], ["C", "1a", 0.2498, 0.6054, 0.4313], ["C", "1a", 0.2762, 0.6939, 0.1273], ["C", "1a", 0.2816, 0.0081, 0.5972], ["C", "1a", 0.2942, 0.0704, 0.2699], ["C", "1a", 0.3087, 0.6546, 0.7687], ["C", "1a", 0.3374, 0.0542, 0.3982], ["C", "1a", 0.3422, 0.5172, 0.7795], ["C", "1a", 0.4092, 0.4409, 0.486], ["C", "1a", 0.4454, 0.6931, 0.5123], ["C", "1a", 0.4663, 0.127, 0.2362], ["C", "1a", 0.4869, 0.5678, 0.0811], ["C", "1a", 0.4889, 0.0611, 0.6525], ["C", "1a", 0.5165, 0.4962, 0.8582], ["C", "1a", 0.5437, 0.5914, 0.5462], ["C", "1a", 0.5448, 0.103, 0.457], ["C", "1a", 0.557, 0.5654, 0.2062], ["C", "1a", 0.5699, 0.5137, 0.9924], ["C", "1a", 0.6225, 0.1079, 0.5836], ["C", "1a", 0.637, 0.44, 0.8086], ["C", "1a", 0.7124, 0.5131, 0.2462], ["C", "1a", 0.7295, 0.4653, 0.0377], ["C", "1a", 0.7613, 0.9347, 0.0727], ["C", "1a", 0.8022, 0.4643, 0.1636], ["C", "1a", 0.8269, 0.0928, 0.0724], ["C", "1a", 0.8699, 0.8803, 0.4715], ["C", "1a", 0.8776, 0.9075, 0.8119], ["C", "1a", 0.9259, 0.9045, 0.1429], ["C", "1a", 0.9903, 0.0663, 0.8336], ["O", "1a", 0.0091, 0.9585, 0.4111], ["O", "1a", 0.3424, 0.6219, 0.037], ["S", "1a", 0.6812, 0.1602, 0.3531], ["S", "1a", 0.816, 0.4074, 0.9173]], "relaxed_in": "r²SCAN+rVV10", "starting_structure": "a measured one from the Crystallography Open Database"}, "ground_state": {"method": "r²SCAN+rVV10", "program": "our DFT code", "energy_above_hull_meV_per_atom": 226, "magnetic_order": "none"}, "run_times": {"this_property": ["Our DFT code, r²SCAN+rVV10 single point with Bader charges (76 atoms, 60 k-points): 68 s on 16 vCPUs (AMD EPYC)."]}}